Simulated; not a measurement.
{"formula": "La3In4", "space_group": "Immm", "property": "magnetic ordering temperature, exchange couplings and magnons", "method": {"name": "r²SCAN linear response, with a classical Monte Carlo", "program": "The DFT code and UppASD 6.0.2"}, "notes": ["The spins are turned slightly, with all the electrons free to relax, and the energy is mapped on E = −Σ J e·e over pairs of unit vectors, so a positive J favours parallel spins.", "The model leaves out anisotropy, which can hold a collinear order against a small gain.", "The Curie–Weiss temperature is much rougher than an ordering temperature, and can have the wrong sign where couplings compete.", "A coupling's neighbours are the number of such pairs that an atom of its first site has, on average.", "An element's sites are numbered as they come in the structure."], "caution": "Some of these results are doubtful; see the notes after them.", "structure": {"cell": {"a": 4.655, "b": 4.643, "c": 20.653}, "sites": [["La", "2a", 0, 0, 0], ["La", "4j", 0.5, 0, 0.3126], ["In", "4i", 0, 0, 0.4331], ["In", "4j", 0.5, 0, 0.1462]], "relaxed_in": "r²SCAN", "starting_structure": "a calculated one from the Alexandria database"}, "values": {"curie_temperature_K": null, "mean_field_temperature_K": 134, "curie_weiss_temperature_K": 133, "model_keeps_the_order": false, "magnon_bandwidth_meV": null, "mean_spins_with_what_they_induce_μB": {"La2": 0.4}, "chief_couplings": [{"pair": "La2–La2", "distance_Å": 4.18, "neighbours": 4, "J_meV": 5.4}, {"pair": "La2–La2", "distance_Å": 4.65, "neighbours": 2, "J_meV": 3.04}, {"pair": "La2–La2", "distance_Å": 4.65, "neighbours": 2, "J_meV": 1.81}, {"pair": "La2–La2", "distance_Å": 6.57, "neighbours": 4, "J_meV": 0.63}, {"pair": "La2–La2", "distance_Å": 7.78, "neighbours": 4, "J_meV": 0.28}, {"pair": "La2–La2", "distance_Å": 9.03, "neighbours": 2, "J_meV": 0.56}, {"pair": "La2–La2", "distance_Å": 9.03, "neighbours": 2, "J_meV": -0.39}, {"pair": "La2–La2", "distance_Å": 9.29, "neighbours": 2, "J_meV": -0.71}, {"pair": "La2–La2", "distance_Å": 9.31, "neighbours": 2, "J_meV": -0.55}]}, "ground_state": {"method": "r²SCAN", "program": "dft", "energy_above_hull_meV_per_atom": 37, "magnetic_order": "ferromagnetic", "kind_of_order_is_decided_in_this_method": false}, "notes_on_the_results": {"notes": ["No d or f shell in it has a moment of over 0.25 μB, so the model takes the atoms with the largest moments for its spins. Such moments needn't act as rigid spins, so its temperatures may be far off.", "In this calculation it is a metal.", "All of one atom's couplings add up to: La2 +34.4 meV. The model fades them out between 12 and 24 Å, and each sum is of the faded ones, though the chief couplings are given whole.", "Cooled in UppASD, the model ends in a spiral with a period of about 46 Å, 0.09 meV per spin below this order. That gain is 0.5% of the cooled state's energy. In that state the La2–La2 pairs at 9.03 Å that are parallel in this order have a mean cosine of +0.17, and the La2–La2 pairs at 12.68 Å that are parallel in this order have a mean cosine of +0.17.", "In a classical Monte Carlo (UppASD) the cooled state orders at 78 K, against 134 K in mean field. Since that state isn't the collinear order that was calculated, only the mean-field figure, which is nearly the same for both, is given as a value. Moments this small change their size as they turn, which the model leaves out, so the temperatures may be wrong by a factor of two or more.", "The response is on a k-mesh of 512 points, with a smearing of 0.1 eV.", "A metal's distant couplings converge slowly. In our test on 142 metals of up to 16 atoms, by the force theorem, a k-mesh 1.5 times as fine, with the couplings faded out by 36 Å, changed the mean-field temperature by a median 1%. It changed those stiffnesses and magnon speeds that we would give as values by a median 3%, and one in ten by over 14%, and it reversed the order's stability against small turns in 9 of the metals.", "The remaining notes are on the crystal's structure and ground state.", "The crystal's relaxation moved far from the starting structure.", "The magnetic order is undecided, since the lowest states are too close to rank with confidence. DFT often gives a metal weak moments that the real one lacks, so this one's may not be real."]}, "run_times": {"this_property": ["r²SCAN single point (7 atoms, 64 k-points, spin-polarised, light settings): 16 s on 4 vCPUs (Intel Xeon).", "r²SCAN single point with exchange couplings (7 atoms, 512 k-points, spin-polarised): 14 min on 16 vCPUs (Intel Xeon).", "UppASD, classical Heisenberg Monte Carlo temperature scan with the model's ground state (2 spins and 512 couplings per cell, supercells of some thousands of spins): 12 min on 2 vCPUs (AMD EPYC).", "Together these used 4.2 vCPU-hours."]}}